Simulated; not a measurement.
{"formula": "K3AgCu2Cl8", "space_group": "C2/m", "property": "altermagnetism and spin splitting", "method": {"name": "r²SCAN+U+rVV10 (U = 3 eV on Cu)", "program": "dft", "known_error": "Its classing of a given order agreed with a second analysis for all 137 antiferromagnets in our tests, so it is as sure as the calculated order and structure."}, "notes": ["The remaining notes are on the crystal's structure and ground state.", "In our tests on five chlorides and bromides, the gap in r²SCAN with a U was up to 1.5 eV too narrow.", "r²SCAN+U+rVV10 can choose the wrong magnetic order, or give one to a crystal that really has none.", "Where Cu is beyond divalent, the gap and the moments can be false: r²SCAN with a U gave both to LaCuO₃, whose films are paramagnetic metals (Wang et al., arXiv:2504.07369, 2025)."], "caution": "The crystal's structure or ground state is in some doubt; see the notes after the results.", "values": {"is_altermagnet": false, "largest_spin_moment_within_a_sphere_μB": 0.46}, "structure": {"cell": {"a": 12.157, "b": 7.031, "c": 8.612, "beta": 90.4}, "sites": [["K", "2a", 0, 0, 0], ["K", "4i", 0.3449, 0, 0.385], ["Ag", "2c", 0, 0, 0.5], ["Cu", "4i", 0.3396, 0, 0.8197], ["Cl", "4i", 0.1753, 0, 0.651], ["Cl", "4i", 0.2712, 0, 0.0511], ["Cl", "8j", 0.0666, 0.2662, 0.2928]], "relaxed_in": "r²SCAN+U+rVV10 (U = 3 eV on Cu)", "starting_structure": "a calculated one from the Alexandria database"}, "ground_state": {"method": "r²SCAN+U+rVV10", "program": "dft", "energy_above_hull_meV_per_atom": 70, "magnetic_order": "antiferromagnetic"}, "notes_on_the_results": {"notes": ["In the calculated order, spins are opposed in all of the Cu–Cu pairs at 4.97 Å and in all at 5.18 Å. The real crystal's pattern can be another.", "It isn't an altermagnet, since an inversion takes one spin's atoms to the other's, which makes the two spins' bands the same at every k-point. None of the orders that were searched is one.", "The remaining notes are on the crystal's structure and ground state.", "The crystal's relaxation moved far from the starting structure.", "The crystal's relaxation began in space group P-3m1 with 14 atoms in the primitive cell, and didn't keep that symmetry."]}}